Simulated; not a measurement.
{"formula": "LaCoTeO6", "space_group": "P312", "property": "Bader charges", "method": {"name": "r²SCAN+U (U = 2.3 eV on Co), with Bader's analysis of the density", "program": "our DFT code", "known_error": "In our tests on over 100 crystals, our DFT code's and VASP's mean charges of an element differed by 0.01 e in the median, and by about 0.3 e at most, in perchlorates, where our DFT code's match a calculation with all the electrons."}, "notes": ["A Bader charge is not an oxidation state: in a salt it's usually smaller, and in an alloy it also counts how the atoms share the space.", "Our own script averages the atoms' charges, and gives any maximum of the density on a bond between two like atoms of a non-metal or metalloid to those atoms.", "The values leave out spin–orbit coupling.", "The remaining notes are on the crystal's structure and ground state.", "In a compound of low-spin Fe, Co or Ni without moments, the gap in r²SCAN+U can be too wide as well as too narrow."], "structure": {"cell": {"a": 5.055, "c": 5.265}, "sites": [["La", "1a", 0, 0, 0], ["Co", "1d", "1/3", "2/3", 0.5], ["Te", "1f", "2/3", "1/3", 0.5], ["O", "6l", 0.0017, 0.3734, 0.7042]], "relaxed_in": "r²SCAN+U (U = 2.3 eV on Co)", "starting_structure": "a calculated one from the Alexandria database"}, "values": {"mean_charges_e": {"La": 2.32, "Co": 1.54, "Te": 3.41, "O": -1.21}, "mean_basin_volumes_Å3": {"La": 19.1, "Co": 7.2, "Te": 8.5, "O": 13.6}}, "ground_state": {"method": "r²SCAN+U", "program": "our DFT code", "energy_above_hull_meV_per_atom": 0, "magnetic_order": "none"}, "run_times": {"this_property": ["Our DFT code, r²SCAN+U single point with Bader charges (9 atoms, 448 k-points): 30 s on 4 vCPUs (AMD EPYC)."]}}